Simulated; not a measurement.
{"formula": "Ti2Ni21B6", "space_group": "Fm-3m", "property": "magnetic moments under pressure", "method": {"name": "r²SCAN, from cells of slightly less and more volume with the shape and atoms relaxed, at 0 K", "program": "dft", "known_error": "In our tests of r²SCAN on three strongly magnetic metals, the net moment's fall with pressure was within 12% of the measured one in two of them, but three times too small in YFe₂, and in 29 crystals whose d ln m/d ln V was 1 or more, another meta-GGA found no magnetic order in half, and typically differed by a factor of two in the rest."}, "caution": "The crystal's structure or ground state is in some doubt; see the notes after the results.", "structure": {"cell": {"a": 10.386}, "sites": [["Ti", "8c", 0.25, 0.25, 0.25], ["Ni", "4a", 0, 0, 0], ["Ni", "32f", 0.3829, 0.3829, 0.3829], ["Ni", "48h", 0, 0.1698, 0.1698], ["B", "24e", 0.2696, 0, 0]], "relaxed_in": "r²SCAN", "starting_structure": "a calculated one from the Materials Project"}, "values": {"log_moment_slope_with_log_volume": null, "hydrostatic_bulk_modulus_GPa": 248}, "ground_state": {"method": "r²SCAN", "program": "dft", "energy_above_hull_meV_per_atom": 0, "magnetic_order": "ferromagnetic", "kind_of_order_is_decided_in_this_method": false}, "notes_on_the_results": {"notes": ["With 2% less and more volume (steps of 0.02 in ln V), and the shape and atoms relaxed, in the same magnetic order, the pressure changes by +5.19 and −4.74 GPa, which is a bulk modulus of 248 GPa.", "The moments are too weak for a slope, at 0.030 μB per atom. From the squeezed cell to the stretched one, the integral of the spin density's size is 0.018, 0.030 and 0.040 μB per atom.", "The remaining notes are on the crystal's structure and ground state.", "The magnetic order is undecided, since the lowest states are too close to rank with confidence. DFT often gives a metal weak moments that the real one lacks, so this one's may not be real."]}, "run_times": {"this_property": ["r²SCAN relaxation in a fixed cell, 3 runs (29 atoms, 7×7×7 k-mesh, spin-polarised, 3 steps): 46 to 62 s each on 16 vCPUs (AMD EPYC), summing to 2.6 min."]}}